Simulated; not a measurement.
{"formula": "ScCrP", "space_group": "P-62m", "property": "magnetocrystalline anisotropy and orbital moments", "method": {"name": "r²SCAN with spin–orbit coupling, in the projected form, by second variation, summed by tetrahedra, without the spins' canting", "program": "dft", "known_error": "On 20 ferromagnetic metals in our tests, given their measured structures and orders, it had the measured easy direction for 16 and the anisotropy constant within a factor of two for 10, but another order can reverse its sign. r²SCAN has no unique form for spins that can tilt. On 60 random magnets with small cells, in the DFT code but with smearing, older PAW data and coarser k-meshes, the spin–orbit part in its multicollinear form, which we trust less, differed from the projected form's by a median of 21%, and had the other sign for 6."}, "notes": ["In the calculated order, spins are parallel out to 2.76 Å, and opposed in all of the Cr–Cr pairs at 3.60 Å and in 2/3 at 4.43 Å. The real crystal's pattern can be another.", "The anisotropy is for 0 K, and includes the dipolar energy. We haven't tested the orbital moments against measurements.", "The remaining notes are on the crystal's structure and ground state.", "r²SCAN puts the magnetic metals Cr, Fe and Co too low in energy beside many of their compounds, so one that has been made can seem unstable, most of all where that element is among its competing phases.", "A non-collinear magnetic order, of which none was calculated, may be lower.", "r²SCAN can give a metal moments that are too large, or that the real one lacks, and can choose the wrong order."], "caution": "The crystal's structure or ground state is in some doubt; see the notes after the results.", "values": {"anisotropy_constant_MJ_per_m3": 0.028, "anisotropy_energy_meV_per_magnetic_atom": 0.0078, "easy_axis": "c", "hard_axis": "[210]", "direction_is_clear_of_the_k_point_error": true, "orbital_moments_μB": {"spins along c": {"Cr": -0.006}, "spins along b": {"Cr": -0.007}}}, "structure": {"cell": {"a": 6.598, "c": 3.598}, "sites": [["Sc", "3f", 0.4048, 0, 0], ["Cr", "3g", 0.7587, 0, 0.5], ["P", "1a", 0, 0, 0], ["P", "2d", "1/3", "2/3", 0.5]], "relaxed_in": "r²SCAN", "starting_structure": "a calculated one from the Open Quantum Materials Database"}, "ground_state": {"method": "r²SCAN", "program": "dft", "energy_above_hull_meV_per_atom": 151, "magnetic_order": "antiferromagnetic"}, "notes_on_the_results": {"notes": ["Spin–orbit coupling is added to the collinear state by second variation. In r²SCAN the spin moments within atomic spheres are Cr ±2.37 and ±2.31 μB.", "The easiest direction is c. Spins along b cost 0.0078 meV per magnetic atom more, and along [210], the hardest, 0.0337. The barrier between the first two is K = 0.0278 MJ/m³, to within about 0.0042 from the k-points and how they are summed. The order has less symmetry than the crystal, and this is for the domain whose spins are reversed by the shortest step along [110] and kept by that along b.", "In meV per magnetic atom, the energy along b less that along c is made of +0.054 from spin–orbit coupling in second variation with smearing, +0.002 from removing the smearing and −0.049 from the dipolar fields between the atoms (without a sample's shape). Half the change in each element's spin–orbit energy is Sc +0.004, Cr +0.048, P +0.002. That splits what two elements cause together equally between them, and would add up to the first part if second order were exact.", "Orbital moments are means over a site's atoms, projected on orthogonalised (Löwdin) atomic orbitals, in second variation, and positive where parallel to the atom's spin.", "The dipolar part is summed over the spin density of the run without spin–orbit coupling. It leaves out each atom's field on itself, taking an atom to be all the points that lie nearest to it. With touching spheres as the atoms, it would be −0.043 meV per magnetic atom, in place of −0.049.", "In its projected form, r²SCAN sees the spin density only along the direction that is being tested, so a tilt of the spins away from that direction has no exchange field. Symmetry lets the spins cant when they lie along some of these directions. The projected form leaves out the energy of that canting, which can exceed the whole anisotropy, and reverse its sign.", "The finest k-mesh has 1,536 points. The directions' energies are summed on it by tetrahedra, which have no smearing but converge more slowly with the k-mesh. The density, the spin and orbital moments and the elements' shares have a Gaussian smearing of 0.1 eV. The PAW data and the cutoff, of 528 eV, are the defaults of the DFT code.", "The remaining notes are on the crystal's structure and ground state.", "In its magnetic order, a distortion shifts atoms by up to 0.02 Å, which is averaged out in the structure that is given."]}, "run_times": {"this_property": ["r²SCAN single point (18 atoms, 192 k-points, spin-polarised): 66 s on 8 vCPUs (Intel Xeon).", "NumPy and SciPy, dipolar sum over the spin density: 11 s on 8 vCPUs (Intel Xeon).", "r²SCAN single point with force-theorem magnetic anisotropy, continued from the converged state, 2 runs (18 atoms, 192 k-points, spin-polarised): 2.2 min and 7.6 min (1,536-point k-mesh for the non-self-consistent bands) on 8 vCPUs (Intel Xeon).", "Together these used 88 vCPU-minutes."]}}